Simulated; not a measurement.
{"formula": "MgHf4N5", "space_group": "I4/m", "property": "Bader charges", "method": {"name": "r²SCAN, with Bader's analysis of the density", "program": "our DFT code", "known_error": "In our tests on over 100 crystals, our DFT code's and VASP's mean charges of an element differed by 0.01 e in the median, and by about 0.3 e at most, in perchlorates, where our DFT code's match a calculation with all the electrons."}, "notes": ["A Bader charge is not an oxidation state: in a salt it's usually smaller, and in an alloy it also counts how the atoms share the space.", "Our own script averages the atoms' charges, and gives any maximum of the density on a bond between two like atoms of a non-metal or metalloid to those atoms.", "Electrons between the atoms, as in an electride, count as an atom's unless the density has a maximum there.", "The values leave out spin–orbit coupling."], "values": {"mean_charges_e": {"Mg": 1.72, "Hf": 2.11, "N": -2.03}, "mean_basin_volumes_Å3": {"Mg": 4.6, "Hf": 10.9, "N": 13.0}}, "structure": {"cell": {"a": 7.115, "c": 4.48}, "sites": [["Mg", "2a", 0, 0, 0], ["Hf", "8h", 0.2015, 0.3958, 0], ["N", "2b", 0, 0, 0.5], ["N", "8h", 0.0962, 0.7022, 0]], "relaxed_in": "r²SCAN", "starting_structure": "a calculated one from the Open Quantum Materials Database"}, "ground_state": {"method": "r²SCAN", "program": "our DFT code", "energy_above_hull_meV_per_atom": 17, "magnetic_order": "none"}, "run_times": {"this_property": ["Our DFT code, r²SCAN single point with Bader charges (10 atoms, 768 k-points): 27 s on 4 vCPUs (AMD EPYC)."]}}